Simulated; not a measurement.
{"formula": "GaTeSe2", "space_group": "P1", "property": "electric field gradients and quadrupole couplings", "method": {"name": "r²SCAN+rVV10", "program": "dft", "known_error": "In our tests on 74 crystals, 83 quadrupole couplings of various elements lay typically 10% from the measured ones, and within 25% four times in five, though small ones can be far off."}, "notes": ["The gradients are for atoms at rest. Vzz is the tensor's principal value of largest size. A coupling is the size of eQVzz/h, for the isotope's tabulated quadrupole moment Q (Stone, IAEA, INDC(NDS)-0833, 2021). A site's number counts its element's sites in the structure's order.", "Spin–orbit coupling is left out, which can move the gradients at and beside Te. In our tests it moved some heavy elements' by next to nothing, and Bi's in Bi₂Se₃ by over half.", "The remaining notes are on the crystal's structure and ground state.", "Without spin–orbit coupling, a narrow gap in r²SCAN+rVV10 of a compound of Sb, Te, Hg or Tl can be too wide as well as too narrow."], "caution": "Some of these results are doubtful; see the notes after them.", "structure": {"cell": {"a": 3.876, "b": 6.827, "c": 9.404, "alpha": 75.29, "beta": 81.49, "gamma": 87.8}, "sites": [["Ga", "1a", 0, 0, 0], ["Ga", "1a", 0.3622, 0.5275, 0.285], ["Te", "1a", 0.7579, 0.2435, 0.6516], ["Te", "1a", 0.8035, 0.3765, 0.9397], ["Se", "1a", 0.1834, 0.9348, 0.7626], ["Se", "1a", 0.2356, 0.5434, 0.5404], ["Se", "1a", 0.4413, 0.8844, 0.164], ["Se", "1a", 0.8918, 0.3422, 0.2334]], "relaxed_in": "r²SCAN+rVV10", "starting_structure": "a calculated one from the Alexandria database"}, "values": {"sites": {"Ga1": {"Vzz_1e21_V_per_m2": 5.37, "asymmetry": 0.41, "Vzz_axis": "at 85° to its shortest bond (to Se)", "isotope": "69Ga", "quadrupole_coupling_size_MHz": 22.2, "highest_NQR_line_MHz": 11.4}, "Ga2": {"Vzz_1e21_V_per_m2": -1.63, "asymmetry": 0.58, "Vzz_axis": "at 18° to its shortest bond (to Se)", "isotope": "69Ga", "quadrupole_coupling_size_MHz": 6.73, "highest_NQR_line_MHz": 3.55}, "Te1": {"Vzz_1e21_V_per_m2": -75.6, "asymmetry": 0.13}, "Te2": {"Vzz_1e21_V_per_m2": 94.0, "asymmetry": 0.8}, "Se1": {"Vzz_1e21_V_per_m2": -15.9, "asymmetry": 0.83}, "Se2": {"Vzz_1e21_V_per_m2": 16.8, "asymmetry": 0.68}, "Se3": {"Vzz_1e21_V_per_m2": -21.3, "asymmetry": 0.05}, "Se4": {"Vzz_1e21_V_per_m2": -18.6, "asymmetry": 0.45}}}, "ground_state": {"method": "r²SCAN+rVV10", "program": "dft", "energy_above_hull_meV_per_atom": 98, "magnetic_order": "none"}, "notes_on_the_results": {"notes": ["By Löwdin's projections, Ga1's p orbital along the axis of Vzz holds 0.55 electrons, and the two across it 0.60 each on average; Ga2's p orbital along the axis of Vzz holds 0.59 electrons, and the two across it 0.57 each on average. These counts move charge from anions to cations, so they compare only between sites with like neighbours, and to about 0.03 electron. In our tests an imbalance of under 0.2 electron followed the gradient poorly.", "Where the asymmetry is near 1, Vzz's sign and axis say little."]}, "run_times": {"this_property": ["r²SCAN+rVV10 single point with electric field gradients (8 atoms, 192 k-points): 20 s on 16 vCPUs (AMD EPYC).", "r²SCAN+rVV10 single point (8 atoms, 192 k-points): 37 s on 16 vCPUs (AMD EPYC).", "Together these used 15 vCPU-minutes."]}}